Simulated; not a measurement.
{"formula": "K4Cu3MgF12", "space_group": "Cmmm", "property": "band gap", "method": {"name": "HSE06, without phonons or spin–orbit coupling", "program": "dft", "known_error": "In our tests on 44 magnetic insulators of 3d metals, HSE06 missed the measured gap, mostly an edge of absorption, by 0.7 eV on average, and was usually too wide."}, "notes": ["Whether the gap is direct is left open, since the calculated cell is nearly 4 copies of a smaller one, whose bands it folds together.", "The remaining notes are on the crystal's structure and ground state.", "Without a U, r²SCAN can turn an insulating oxide or halide with moments into a metal.", "r²SCAN can give a metal moments that are too large, or that the real one lacks, and can choose the wrong order."], "caution": "The crystal's structure or ground state is in some doubt; see the notes after the results.", "values": {"band_gap_eV": 1.54, "gap_type": null, "least_direct_gap_eV": null, "sizes_of_the_largest_moments_within_atomic_spheres_μB": {"Cu": 0.86}}, "structure": {"cell": {"a": 7.99, "b": 16.029, "c": 4.018}, "sites": [["K", "8p", 0.2457, 0.3732, 0], ["Cu", "2c", 0.5, 0, 0.5], ["Cu", "4j", 0, 0.2477, 0.5], ["Mg", "2d", 0, 0, 0.5], ["F", "2a", 0, 0, 0], ["F", "2b", 0.5, 0, 0], ["F", "4f", 0.25, 0.25, 0.5], ["F", "4h", 0.2521, 0, 0.5], ["F", "4i", 0, 0.2471, 0], ["F", "4j", 0, 0.1236, 0.5], ["F", "4j", 0, 0.3693, 0.5]], "relaxed_in": "r²SCAN", "starting_structure": "a calculated one from the Materials Project"}, "ground_state": {"method": "r²SCAN", "program": "dft", "energy_above_hull_meV_per_atom": 21, "band_gap_eV": 0.0, "magnetic_order": "ferromagnetic"}, "notes_on_the_results": {"notes": ["The structure was relaxed as a metal's, since r²SCAN leaves it no gap.", "The remaining notes are on the crystal's structure and ground state.", "Learned potentials relaxed some other structures of this formula and put them higher, and DFT didn't calculate them, so one may still be lower.", "The ground state's Fermi level lies about 0.9 eV below a gap of about 3.1 eV, with 3 holes between them for every 20 atoms."]}, "run_times": {"this_property": ["HSE06 single point with band energies, 2 runs (20 atoms, 64 k-points, spin-polarised): 99 s (bands at 4 k-points) and 1.9 min (bands at 5 k-points) on 16 vCPUs (Intel Xeon)."]}}